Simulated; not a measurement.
{"formula": "Ag2Au6Zn", "space_group": "P4_2/mnm", "property": "orbital make-up of the electronic states", "method": {"name": "r²SCAN, with Löwdin's projections of the states", "program": "our DFT code", "known_error": "In our tests on 61 crystals, our DFT code and VASP agreed within 0.05 eV on a centre and 1 point on a share nine times in ten, but another choice of orbitals often changes a share by 10 to 60% of itself, and typically moves a centre by 0.1 eV, or by 0.3 for an early metal's d and 0.7 for a metal's p."}, "notes": ["Our DFT code projects the states on free atoms' orbitals, made orthogonal by Löwdin's method, and our own script averages over energy, so counts and shares are approximate.", "A shell's centre is the mean energy of the middle 80% of its filled states, over all its element's atoms, and its marks are the means around their 10% and 90% points. Its count includes its share of the bonds, so a formally empty shell has one too.", "In our tests against measurement (in arXiv:1505.05245 and arXiv:2007.11150), r²SCAN put the d states of Zn and Cd 1.6 to 3.2 eV too high.", "Energies are from the Fermi level, and states are counted down to −12 eV, or −17 for Zn 3d. A shell may have gaps between its marks, so its centre is a mean and needn't be a level. Weight in a distant band can pull a mark far out, and the centre too.", "Densities of states are of both spins, and are converged to about 5%, except beside narrow peaks and in dips. Those at the Fermi level are averaged over about 0.1 eV, so beside a steep edge they take in its tail.", "These states are calculated without spin–orbit coupling, which would split Au 5d."], "caution": "Some of these results are doubtful; see the notes after them.", "values": {"filled_shells": {"Ag 4d": {"electrons_per_atom": 9.9, "centre_eV": -4.76, "lower_mark_eV": -6.4, "upper_mark_eV": -3.0}, "Au 5d": {"electrons_per_atom": 9.8, "centre_eV": -4.44, "lower_mark_eV": -6.4, "upper_mark_eV": -2.7}, "Zn 3d": {"electrons_per_atom": 10.0, "centre_eV": -7.75, "lower_mark_eV": -7.9, "upper_mark_eV": -6.8}}, "states_at_the_fermi_level_per_eV_per_atom": 0.27, "mean_states_per_eV_per_atom_in_ranges_from_the_fermi_level": {"−1.5 to 0 eV": 0.26, "−0.3 to 0 eV": 0.29, "0 to 0.3 eV": 0.26, "0 to 1.5 eV": 0.26}, "shares_at_the_fermi_level_percent": {"Au 5d": 20, "Ag 4d": 4, "the rest": 75}, "states_at_the_fermi_level_per_eV_per_atom_of_its_element": {"Ag 4d": 0.053, "Au 5d": 0.081, "Zn 3d": 0.004}}, "structure": {"cell": {"a": 8.724, "c": 4.037}, "sites": [["Ag", "4f", 0.327, 0.327, 0], ["Au", "4g", 0.3476, 0.6524, 0], ["Au", "8i", 0.0035, 0.6713, 0], ["Zn", "2a", 0, 0, 0]], "relaxed_in": "r²SCAN", "starting_structure": "a calculated one from the Alexandria database"}, "ground_state": {"method": "r²SCAN", "program": "our DFT code", "energy_above_hull_meV_per_atom": 17, "magnetic_order": "none"}, "notes_on_the_results": {"notes": ["Within 1.5 eV of the Fermi level the density of states, per eV and atom and averaged over about 0.1 eV, is highest (0.30) at −1.15 eV. Within 1.5 eV of the Fermi level it is lowest (0.20) at −0.65 eV.", "The rest of the states lies in shells that aren't named, such as most elements' outer s, or in no orbital, as between the atoms. At the Fermi level it is so large that the named shells are a poor description. Most metals' empty p shells aren't projected on, so their neighbours' counts and shares take in part of that weight."]}, "run_times": {"this_property": ["Our DFT code, r²SCAN single point with density of states (18 atoms, 144 k-points, 1,024-point k-mesh for the density of states): 82 s on 16 vCPUs (Intel Xeon)."]}}